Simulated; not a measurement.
{"formula": "BiAlO3", "space_group": "R3m", "property": "surface energy and band edges", "of": {"face": "(2 1 -3 1)", "terminations": ["O, with AlO (out of AlO2) at 0.79 Å and Bi at 1.52 Å beneath it as cut", "O (out of AlO2), with Bi at 0.95 Å beneath it as cut"]}, "method": {"name": "r²SCAN on a slab", "program": "dft"}, "notes": ["The cut isn't flat, but goes round some atoms.", "The cut breaks 9.1 Al–O (1.86 Å) bonds per nm², besides 18.2 Bi–O (2.75 Å) contacts, for the two new faces together.", "The slab's two sides differ, so its energy and stress are their means, and any pair of numbers is in the order of the terminations.", "The slab is bare and stoichiometric. A learned potential (PET-OMat) chose its cut.", "The values leave out spin–orbit coupling.", "The remaining notes are on the crystal's structure and ground state.", "A measured crystal that otherwise matches it is reported with a distortion to a lower symmetry, which the calculated one lacks.", "The measured crystal that matches it was made under high pressure, and may be only metastable at normal pressure.", "With spin–orbit coupling a gap in r²SCAN is usually too narrow, so it needn't be nearer the real one than the gap without."], "caution": "Some of these results are doubtful; see the notes after them.", "values": {"mean_surface_energy_J_per_m2": null, "ionisation_energy_eV": null, "electron_affinity_eV": null}, "structure": {"cell": {"a": 5.375, "c": 6.728}, "sites": [["Bi", "3a", 0, 0, 0], ["Al", "3a", 0, 0, 0.4416], ["O", "9b", 0.161, 0.839, 0.2483]], "relaxed_in": "r²SCAN", "starting_structure": "a calculated one from the Open Quantum Materials Database", "slab": {"atoms": 50, "thickness_A": 17.0, "surface_cell": {"a": 3.83, "b": 8.61, "gamma": 88.9}}}, "ground_state": {"method": "r²SCAN", "program": "dft", "energy_above_hull_meV_per_atom": 57, "magnetic_order": "none"}, "notes_on_the_results": {"notes": ["As cut, the slab has an electric field inside, from a polar cut or from charge that passes between its sides, and it wasn't relaxed. Another termination of this face needn't have one. Such a field tilts a slab's levels, and makes its energy depend on its thickness. So its figures are unreliable, and none is given as a value.", "The remaining notes are on the crystal's structure and ground state.", "The crystal's relaxation began in space group Cm with 5 atoms in the primitive cell, and ended within 0.03 Å of the higher symmetry of space group R3m.", "Another structure of this formula, one built by analogy with a form of BiGaO₃, in space group Pcca, lies 10 meV per atom below the crystal.", "Without spin–orbit coupling, a wide gap in r²SCAN of an oxide of Bi is typically within about 10% of the measured edge of absorption."], "on_the_method": {"known_error": "None applies, since it gives no value."}}, "run_times": {"this_property": ["The learned potential PET-OMat, first guess at the structure, which DFT may not use (5 atoms): 9 s on 4 vCPUs (AMD EPYC).", "The learned potential PET-OMat, screening and relaxations of candidate slabs, 5 runs (at most 128 atoms): from 78 s (1 face) to 7.6 min (12 faces) on 16 vCPUs (AMD EPYC), summing to 14 min.", "r²SCAN single point, 12 runs: from 18 s (30 atoms, 36 k-points, cell with vacuum) to 4.7 min (90 atoms, 66 k-points, cell with vacuum) on 16 vCPUs (AMD EPYC), summing to 19 min.", "r²SCAN single point, 8 runs: from 4 s (5 atoms, 216 k-points) to 22 s (30 atoms, 12 k-points, cell with vacuum) on 4 vCPUs (AMD EPYC), summing to 1.8 min.", "r²SCAN relaxation in a fixed cell, 2 runs (15 k-points, cell with vacuum, 8 steps): 17 s (30 atoms) and 23 s (40 atoms) on 16 vCPUs (AMD EPYC).", "r²SCAN single point with band energies (40 atoms, 24 k-points, bands at 46 k-points, cell with vacuum): 38 s on 16 vCPUs (AMD EPYC).", "r²SCAN single point with band energies, 2 runs (5 atoms, bands at 1 k-point): 4 s (108 k-points) and 5 s (147 k-points) on 4 vCPUs (AMD EPYC).", "HSE06 single point with band energies (5 atoms, 108 k-points, bands at 4 k-points): 7 s on 16 vCPUs (AMD EPYC).", "HSE06 single point (30 atoms, 12 k-points, cell with vacuum): 31 s on 16 vCPUs (AMD EPYC).", "Together these used 9.5 vCPU-hours.", "These runs were for 6 cuts of its faces together."]}}